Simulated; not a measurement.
{"formula": "V2O5", "space_group": "Pmmn", "property": "relaxed structure and formation energy", "method": {"name": "r²SCAN+rVV10", "program": "dft", "known_error": "On layered crystals in our tests, it missed measured formation enthalpies by 0.08 eV per atom and volumes by 1.9% on average. Its competing phases and elements may have used one too. Put on one zero, their energies agreed within 0.13 meV per atom in nine of ten, but about one magnetic run in fifty ended in another state."}, "notes": ["The hull is built from a list of measured and predicted phases of these elements, in the same method. Most of those were relaxed by a learned potential and then loosely by DFT, which in a few left the potential's cell as it was.", "In our tests the cohesive energies of 22 transition metals missed by 0.4 eV per atom on average, and a compound carries its elements' errors in proportion.", "A label such as O1 counts that element's sites, in the structure's order.", "The formation energy is relative to bcc V and O₂ molecules.", "A real form can lie above another if it is made at high pressure or temperature. DFT can also misrank two forms, as r²SCAN puts rutile above anatase, and hcp Co above bcc.", "In our tests on thirteen oxides of pentavalent V, the gap in r²SCAN was from 13% narrower than the measured one to 30% wider, and more often wider."], "caution": "Some of these results are doubtful; see the notes after them.", "values": {"formation_energy_eV_per_atom": -2.493, "energy_above_hull_meV_per_atom": 13, "cohesive_energy_eV_per_atom": 5.94, "band_gap_eV": 2.05, "gap_is_direct": false, "least_direct_gap_eV": 2.37, "density_g_per_cm3": 3.5, "volume_Å3_per_atom": 12.33, "magnetic_order": "none", "dimensions_of_bonding": 3, "is_polar": false, "nearest_neighbours_Å": {"V–O": 1.58}, "neighbours": {"V": "5 O (1 at 1.58 and 4 at 1.77 to 2.03 Å) [distorted VO₅ square pyramid; 1 more O at 2.65 Å]", "O1": "2 V at 1.77 Å (151° apart)", "O2": "1 V at 1.58 Å", "O3": "3 V (2 at 1.87 and 1 at 2.03 Å)"}, "shortest_distances_of_other_pairs_Å": {"V–V": 3.09}, "lowest_mixture_of_other_formulas": [{"formula": "V3O7", "space_group": "I4/mmm", "share_of_atoms": 0.952, "formation_energy_eV_per_atom": -2.563, "structure_is_from": "the Materials Project"}, {"formula": "O2", "space_group": "C2/m", "share_of_atoms": 0.048, "formation_energy_eV_per_atom": -0.068, "structure_is_from": "the Materials Project"}], "energy_above_that_mixture_meV_per_atom": -49}, "measured": ["Measured at 292 K: a = 3.564 Å, b = 11.512 Å and c = 4.368 Å (Enjalbert and Galy, Acta Crystallographica C, 1986; COD 2020756). The relaxed volume is 3.7% smaller. In the measured cell, the relaxed fractional coordinates put every atom within 0.08 Å of its measured place.", "The measured enthalpy of formation is −2.295 eV per atom, at room temperature, taken here to be of the form with space group Pmmn (quoted by Friedrich et al., arXiv:1811.08952, 2018).", "The measured optical gap is 2.35 eV, at an unstated temperature, from Tauc plots of absorption spectra, on a single crystal, taken here to be of the form with space group Pmmn (quoted by Gorelov et al., arXiv:2204.13580, 2022).", "The measured melting point is 951 K, by drop calorimetry (Ferrante and Mrazek, Bureau of Mines Report of Investigations 9039, 1986).", "The measured heat capacity is 18.23 J/(K·mol of atoms), at 298 K, by drop calorimetry (Cook, Journal of the American Chemical Society, 1947).", "The measured standard entropy is 18.71 J/(K·mol of atoms), at 298 K (quoted by the CRC Handbook of Chemistry and Physics, 2000).", "The measured highest Raman-active phonon that isn't an LO mode is 994 cm⁻¹, by Raman spectroscopy, on a powder (Ruan et al., Nature Communications, 2022).", "The measured quadrupole coupling of its V atoms is 0.805 MHz, for ⁵¹V, by nuclear magnetic resonance, on a single crystal (quoted by Bräuniger, Molecules, 2024).", "The measured isotropic chemical shift of its V atoms is −615 ppm, relative to liquid VOCl₃, at room temperature, by magic-angle-spinning NMR, on a powder (Hands et al., Nature Communications, 2026).", "The measured asymmetry of the field gradient of its V atoms is 0.04, by nuclear magnetic resonance, on a single crystal (quoted by Bräuniger, Molecules, 2024).", "The measured heat of fusion is 9.38 kJ per mole of atoms, at 951 K, by drop calorimetry, on a powder (Ferrante and Mrazek, Bureau of Mines Report of Investigations 9039, 1986).", "A measured enthalpy of formation is usually for about 298 K, and from the elements in their standard states. It includes zero-point motion and the heat that the compound and its elements take up from 0 K, which a calculated formation energy leaves out.", "Measured: band gap 2.2 eV (indirect).", "Measured: band gap 2.3 eV.", "Measured: cohesive energy 5.6292 eV per atom (0 K).", "Measured: cohesive energy 5.56 eV per atom.", "Measured: cohesive energy 5.68 eV per atom (atomization enthalpy at 298 K, from measured heats, thermochemical cycle).", "Measured: density 3.357 g/cm³ (rhombic, 291 K).", "Measured: density 3.35 g/cm³ (orthorhombic).", "Measured: density 3.357 g/cm³.", "Measured: formation enthalpy -1551 kJ/mol (powder, 298 K, standard enthalpy quoted from the CRC Handbook).", "Measured: formation enthalpy -373 kcal/mol (298 K).", "Measured: optical gap 2.47 eV (orthorhombic alpha-V2O5, powder, UV-Vis absorption).", "Measured: smallest direct gap 2.3 eV (powder, diffuse reflectance).", "Measured: volume 12.65 Å³/atom (diffraction).", "Measured: volume 12.80 Å³/atom (292 K, diffraction).", "Measured: volume 12.91 Å³/atom (diffraction)."], "structure": {"origin_choice": 2, "cell": {"a": 3.535, "b": 11.564, "c": 4.222}, "sites": [["V", "4e", 0.25, 0.1018, 0.1118], ["O", "2a", 0.25, 0.25, 1.0064], ["O", "4e", 0.25, 0.1032, 0.4852], ["O", "4e", 0.25, 0.5687, 0.9962]], "relaxed_in": "r²SCAN+rVV10", "before_relaxation": {"source": "a calculated one from the Materials Project", "space_group": "Pmmn", "origin_choice": 2, "cell": {"a": 3.635, "b": 11.419, "c": 6.325}, "sites": [["V", "4e", 0.25, 0.1011, 0.084], ["O", "2a", 0.25, 0.25, 0.9849], ["O", "4e", 0.25, 0.1102, 0.3369], ["O", "4e", 0.25, 0.5684, 0.9914]]}}, "notes_on_the_results": {"notes": ["DFT reaches this structure both by itself and after a learned potential has taken the relaxation's first steps. No distortion of lower symmetry was looked for, except any that an order of spins or orbitals brings, so the crystal may be unstable against one.", "The crystal's relaxation moved far from the starting structure.", "Through its 5 O, V shares edges with 2 V, and corners with 3 V (V–O–V 143 to 151°).", "The strongest bonds, judged by their lengths, form layers, but the longer bonds between those add up to enough for the network to count as three-dimensional. They wouldn't if all were about 0.1 Å longer, so calling it three-dimensional says little about how firmly the layers hold.", "The crystal lies 13 meV per atom above another structure of this formula, one from our own calculations in space group P4/n. That structure has a formation energy of −2.507 eV per atom and 12.1 Å³ per atom, and is listed with 14 atoms in its primitive cell. On its own mesh of k-points, that structure's gap is 1.6 eV in r²SCAN+rVV10.", "The relaxed crystal is itself among the listed phases, one from the Materials Project, and the Materials Project or the COD lists a sample in its space group.", "No moments survive from a start with parallel spins.", "The band gap is indirect, from a point near k = (0.47, 0, 0.5) to Γ. The least direct gap lies at the zone-boundary point k = (0, 0, 0.5). Here k is in the reciprocal axes of the conventional cell."]}, "run_times": {"relaxation_and_ground_state": ["r²SCAN+rVV10 single point, 2 runs (14 atoms, spin-polarised): 15 s (48 k-points) and 15 s (36 k-points) on 4 vCPUs (AMD EPYC).", "r²SCAN+rVV10 relaxation, 2 runs (14 atoms): 7 s (224 k-points, 2 steps) and 10 s (48 k-points, 13 steps) on 16 vCPUs (AMD EPYC).", "r²SCAN+rVV10 relaxation, 3 runs (14 atoms): from 8 s (48 k-points, 2 steps) to 23 s (24 k-points, 12 steps) on 4 vCPUs (AMD EPYC), summing to 41 s.", "r²SCAN+rVV10 single point with band energies (14 atoms, 48 k-points, bands at 97 k-points): 6 s on 16 vCPUs (AMD EPYC).", "r²SCAN+rVV10 single point with band energies, 2 runs (14 atoms, 48 k-points): 8 s (bands at 8 k-points) and 10 s (bands at 31 k-points) on 4 vCPUs (AMD EPYC).", "Together these used 12 vCPU-minutes."]}}